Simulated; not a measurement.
{"formula": "Cu2Al2Te3Se", "space_group": "C2", "property": "Seebeck coefficient against doping and temperature", "of": {"carriers": "holes"}, "method": {"name": "Boltzmann equation at a constant relaxation time, on HSE06's bands with spin–orbit coupling, as our own script fitted them to its levels and r²SCAN's", "program": "The DFT code and BoltzTraP2 26.3.1"}, "notes": ["BoltzTraP2 interpolated the bands from 317 k-points that symmetry leaves distinct, and misses further points near the edges by about 1 meV.", "Each mass is that of one parabolic band with as many holes and the same conductivity or Seebeck coefficient.", "The values without an axis are for grains of all orientations side by side. In so low a symmetry the axes are the conductivity's principal ones, which are found anew at each doping and temperature.", "While one sign of carrier conducts, the coefficient depends on how the relaxation time changes with energy, and not on its length. The second set of values has scattering in proportion to the density of states, which in doped crystals missed measurements by more, nearly always falling short, and sometimes had the wrong sign.", "Doping only moves the Fermi level in the static crystal's bands, which is crude at 10²¹ per cm³. Phonon drag and polarons are left out, and whether the crystal can be so doped or so heated isn't calculated.", "The remaining notes are on the crystal's structure and ground state.", "r²SCAN+rVV10 puts Cu's and Ag's filled d levels too high, so such a compound's gap is typically 0.6 to 1.1 eV too narrow, and can close."], "caution": "Some of these results are doubtful; see the notes after them.", "structure": {"cell": {"a": 13.076, "b": 5.901, "c": 5.909, "beta": 116.39}, "sites": [["Cu", "4c", 0.1195, 0, 0.8569], ["Al", "4c", 0.1204, 0.474, 0.3827], ["Te", "2a", 0, 0.7421, 0], ["Te", "4c", 0.2498, 0.7359, 0.7594], ["Se", "2b", 0, 0.236, 0.5]], "relaxed_in": "r²SCAN+rVV10", "starting_structure": "a calculated one from the Open Quantum Materials Database"}, "values": {"net_doping_per_cm3": [1e+18, 1e+19, 1e+20, 1e+21], "seebeck_coefficient_microvolt_per_K": {"300 K": [437, 254, 115, 42], "600 K": [570, 375, 199, 83], "900 K": [646, 449, 262, 118]}, "seebeck_coefficient_with_scattering_by_density_of_states_microvolt_per_K": {"300 K": [331, 154, 57, 8], "600 K": [463, 271, 113, 20], "900 K": [540, 344, 164, 38]}, "seebeck_coefficient_by_axis_microvolt_per_K": {"best conducting": {"300 K": [412, 229, 104, 42], "600 K": [549, 355, 185, 86], "900 K": [630, 433, 249, 123]}, "second": {"300 K": [454, 268, 116, 39], "600 K": [577, 381, 200, 77], "900 K": [650, 452, 264, 111]}, "third": {"300 K": [471, 285, 129, 43], "600 K": [594, 397, 213, 84], "900 K": [663, 465, 274, 118]}}, "conductivity_over_relaxation_time_1e18_per_ohm_m_s": {"300 K": [0.053, 0.51, 4.5, 34], "600 K": [0.045, 0.44, 4.2, 33], "900 K": [0.039, 0.39, 3.8, 31]}, "conductivity_over_relaxation_time_by_axis_1e18_per_ohm_m_s": {"best conducting": {"300 K": [0.079, 0.72, 5.2, 35], "600 K": [0.055, 0.53, 4.7, 34], "900 K": [0.044, 0.44, 4.1, 32]}, "second": {"300 K": [0.046, 0.45, 4.4, 34], "600 K": [0.042, 0.42, 4.0, 33], "900 K": [0.038, 0.38, 3.7, 31]}, "third": {"300 K": [0.035, 0.35, 3.9, 33], "600 K": [0.037, 0.37, 3.8, 32], "900 K": [0.036, 0.36, 3.6, 31]}}, "fermi_level_below_the_valence_band_top_eV": {"300 K": [-0.06, 0.01, 0.1, 0.33], "600 K": [-0.19, -0.07, 0.07, 0.31], "900 K": [-0.36, -0.18, 0.01, 0.29]}, "conductivity_mass_in_electron_masses": {"300 K": [0.53, 0.55, 0.63, 0.82], "600 K": [0.63, 0.64, 0.68, 0.85], "900 K": [0.71, 0.72, 0.74, 0.9]}, "seebeck_mass_in_electron_masses": {"300 K": [0.65, 0.7, 0.92, 1.4], "600 K": [0.91, 0.92, 1.0, 1.4], "900 K": [1.1, 1.1, 1.2, 1.5]}, "highest_power_factor_over_relaxation_time_1e10_W_per_m_K2_s": {"300 K": 6.0, "600 K": 23, "900 K": 43}, "doping_at_that_power_factor_per_cm3": {"300 K": 1e+20, "600 K": 1e+21, "900 K": 1e+21}, "seebeck_coefficient_at_that_power_factor_microvolt_per_K": {"300 K": 99, "600 K": 83, "900 K": 118}, "with_a_coefficient_of_at_least_100_microvolt_per_K": {"highest_power_factor_over_relaxation_time_1e10_W_per_m_K2_s": {"300 K": 6.0, "600 K": 22}, "doping_at_that_power_factor_per_cm3": {"300 K": 1e+20, "600 K": 6e+20}, "seebeck_coefficient_at_that_power_factor_microvolt_per_K": {"300 K": 100, "600 K": 100}}, "gap_of_these_bands_eV": 1.91}, "ground_state": {"method": "r²SCAN+rVV10", "program": "dft", "energy_above_hull_meV_per_atom": 13, "magnetic_order": "none"}, "notes_on_the_results": {"notes": ["The bands are r²SCAN's, corrected by a fit to HSE06's own levels at 46 k-points. Near the edges the fit misses a point that is left out of it by about 3 meV, on average.", "The bands have a gap of 1.91 eV, against a gap of 1.35 eV in r²SCAN with spin–orbit coupling.", "Within 0.3 eV of their top, the valence bands have maxima at Γ (one valley) and at Γ (one valley, 0.06 eV lower).", "The highest power factor is sought among the dopings of 10¹⁷ to 10²¹ per cm³ that give the coefficient the carriers' own sign, and leave the Fermi level within 0.5 eV of the gap. At 600 and 900 K it is still rising at one of those limits. At 300 and 600 K its coefficient is under 100 μV/K in size, so the carriers' own conduction of heat would leave a poor thermoelectric."], "on_the_method": {"known_error": "In our only tests with gaps over 1 eV in r²SCAN, on three oxides and TiCoSb, whose gaps reach 2.2 eV, it fell short of all 14 measured coefficients, typically by a third."}}, "run_times": {"this_property": ["r²SCAN single point, 2 runs (8 atoms): 12 s (48 k-points) and 21 s (200 k-points) on 4 vCPUs (AMD EPYC).", "r²SCAN single point with band energies, 2 runs (8 atoms, 48 k-points): 11 s (bands at 20 k-points) and 24 s (bands at 106 k-points) on 4 vCPUs (AMD EPYC).", "r²SCAN+SOC single point with band energies, 8 runs (8 atoms, 48 k-points): from 13 s (bands at 8 k-points) to 40 s (bands at 86 k-points) on 16 vCPUs (AMD EPYC), summing to 3.3 min.", "Gaussian-process model of a hybrid's correction to the bands, 3 runs: 1 to 2 s each on 4 vCPUs (AMD EPYC), summing to 5 s.", "HSE06+SOC single point with band energies, 2 runs (8 atoms, 16 k-points, light settings): 3.1 min (bands at 17 k-points) and 3.5 min (bands at 22 k-points) on 16 vCPUs (AMD EPYC).", "BoltzTraP2, band interpolation and Boltzmann transport (8 atoms, 14 bands, 317 irreducible k-points): 21 s on 4 vCPUs (AMD EPYC).", "BoltzTraP2, band interpolation and search for valleys (8 atoms, 14 bands, 317 irreducible k-points): 17 s on 4 vCPUs (AMD EPYC).", "Together these used 2.8 vCPU-hours."]}}